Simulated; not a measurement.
{"formula": "V4P3", "space_group": "Cmcm", "property": "vacancy", "of": {"defect": "V vacancy", "site": ["V", "8f", 0, 0.3359, 0.529], "charge": 0}, "method": {"name": "r²SCAN supercell, relaxed in a fixed cell", "program": "dft", "known_error": "In 25 pure metals the vacancy's energy was 0.3 eV from the measured one on average and up to 1.1 eV off; no alloy or metallic compound was checked, and of magnetic compounds only two oxides, whose O vacancies were 0.3 and 0.9 eV too high."}, "notes": ["It is in an antiferromagnetic supercell of 168 atoms that repeats every 9.7 Å.", "In the compound the chemical potential of V is at most its element's, and wherever it is lower, the vacancy costs less by as much.", "An element's sites are numbered in the order in which the structure lists them.", "The remaining notes are on the crystal's structure and ground state.", "r²SCAN can give a metal moments that are too large, or that the real one lacks, and can choose the wrong order."], "caution": "The crystal's structure or ground state is in some doubt; see the notes after the results.", "values": {"formation_energy_with_its_atom_put_in_its_element_eV": 2.01, "the_same_with_no_atom_moved_eV": 2.12, "element_as": "bcc V (space group Im-3m)", "change_of_net_moment_muB": 1.8}, "structure": {"cell": {"a": 3.24, "b": 13.178, "c": 17.332}, "sites": [["V", "4a", 0, 0, 0], ["V", "4c", 0, 0.0589, 0.25], ["V", "8f", 0, 0.2641, 0.1631], ["V", "8f", 0, 0.3359, 0.529], ["V", "8f", 0, 0.4647, 0.1196], ["P", "4c", 0, 0.4193, 0.25], ["P", "4c", 0, 0.6961, 0.25], ["P", "8f", 0, 0.0959, 0.1179], ["P", "8f", 0, 0.1594, 0.575]], "relaxed_in": "r²SCAN", "starting_structure": "a calculated one from the Materials Project"}, "ground_state": {"method": "r²SCAN", "program": "dft", "energy_above_hull_meV_per_atom": 0, "magnetic_order": "antiferromagnetic"}, "notes_on_the_results": {"notes": ["Of the sites that DFT relaxed, the cheapest is V4.", "Relaxing moves the nearest atoms: 5 P by 0.05 Å inwards on average; 2 V by 0.02 Å inwards.", "A learned potential (PET-OMat) gave DFT its first guesses, and found no other low minimum by pushing the atoms around this vacancy. Also relaxed: V5, 0.22 eV higher (its largest move is P's 0.11 Å); V1, 0.28 eV higher (its largest move is P's 0.11 Å); V3, 0.37 eV higher (its largest move is P's 0.13 Å); V2, 1.34 eV higher. That comparison is only on the relaxation's coarser k-points.", "The remaining notes are on the crystal's structure and ground state.", "Learned potentials relaxed some other structures of this formula and put them higher, and DFT didn't calculate them, so one may still be lower."]}, "run_times": {"this_property": ["Choice of a supercell: 1 s on 16 vCPUs (AMD EPYC).", "The learned potential PET-OMat, relaxations of a supercell with a vacancy (167 atoms, 5 defect positions): 74 s on 16 vCPUs (Intel Xeon).", "r²SCAN relaxation in a fixed cell, 6 runs (8 k-points, spin-polarised): from 2.9 min (167 atoms, 4 steps) to 5.9 min (167 atoms, 5 steps) on 16 vCPUs (AMD EPYC), summing to 29 min.", "r²SCAN single point, 7 runs (spin-polarised): from 30 s (56 atoms, 24 k-points) to 5.2 min (167 atoms, 8 k-points) on 16 vCPUs (AMD EPYC), summing to 23 min.", "r²SCAN single point (167 atoms, 72 k-points, spin-polarised): 15 min on 32 vCPUs (Intel Xeon).", "Together these used 22 vCPU-hours.", "Its runs, timed or not, include those on the perfect crystal, but not any shared ones behind its element's energy."]}}